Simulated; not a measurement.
{"formula": "AlN", "crystal": "AlN", "space_group": "P6_3mc", "property": "how much a point defect lowers the lattice thermal conductivity", "of": {"defect": "P on N's site", "site": "2b (0.3333, 0.6667, 0.3833)", "charge": 1, "unpaired_electrons": 1, "guest's_distance_from_that_site_in_r²SCAN_Å": 0.05, "masses_amu": {"P": 31.0, "N": 14.0}, "1e20_per_cm3_as_percent_of_the_atoms": 0.1}, "series": ["Defects on N's site in AlN, at a charge of +1, as scatterers of heat", "P on N's site in AlN, at each charge, as a scatterer of heat", "P on N's site in different crystals, at a charge of +1, as a scatterer of heat"], "method": {"programs": "VASP 6.6.1 for the forces, phono3py 4.13 for three-phonon scattering and the Boltzmann equation, FourPhonon 1.3 for four-phonon scattering, and our own scripts for the sum over the three lowest branches, isotope scattering (by Tamura's formula), relaxations, force constants and T-matrix", "steps": ["The defect's spin and starting structure were taken from a separate search of ours in VASP, among several structures. By that search's energies in r²SCAN, set against HSE06's band edges, this is its stable charge for Fermi levels from 0.46 to 1.15 eV above the valence-band top, in a gap of 5.6 eV.", "It was relaxed in r²SCAN in supercells of 72 and 192 sites, and from r²SCAN's structure in HSE06 and in PBEsol in 72, each at that method's own lattice constants, in a uniform background charge, with its spin held. Since one k-point can distort a defect in the small supercell, r²SCAN relaxed it there with 3 symmetric ones, and the force that one alone then leaves was taken out of the other two methods' relaxations. Its distances and stretching constants are given for the large supercell in r²SCAN, and for the small one in the other two. ", "In each of those, force constants were calculated for the guest and its first neighbours, and for any far-moved or spin-bearing atoms and their neighbours, by moves of ±0.02 Å, with symmetry used for equivalent atoms. In r²SCAN's small supercell that was done for the nearest 18 atoms, out to about the second neighbours, and every method takes the outer ones' part from there. HSE06 and PBEsol take the change from the small supercell to the large one from r²SCAN. Further out, to about 9 Å, the change in the force constants comes from the defect's strain and the pure crystal's third-order constants.", "Each phonon's rate of scattering is the T-matrix's, which holds to all orders for one defect in an endless crystal (after Mingo and others, 2010). It's averaged over the defect's orientations, multiplied by the concentration, and added to the phonon's other rates. A rate that is given for a frequency is a weighted mean over the phonons within about 12% of it, each scaled to it as the fourth power (or within about 20% and as the square, for the pure crystal's). So near a sharp resonance it can be far from the rate at that very frequency. Mass and bonds interfere, so their separate parts don't add up to the whole. A resonance here is a frequency at which one scattering channel's phase shift rises through an odd multiple of π/2, where that channel scatters as strongly as it can. It may be sharp or very broad, and is counted only if the shift goes on by at least 0.1π before it falls back. The shifts are found with the crystal's spectrum smoothed over about 0.2% of its highest frequency, so a resonance that needs a sharper feature of that spectrum, such as a flat band's edge, isn't counted. In 200 tests on coarser grids of frequencies and wavevectors, 96% gave the same result within 3%. In the others the lowest resonance moved by up to 60%, or was found on only one grid.", "The pure crystal was relaxed in each method, at 0 K and with no thermal expansion. HSE06's was relaxed in r²SCAN with the hybrid's change in the forces and stress added, as found in a supercell of 72 atoms.", "Its harmonic force constants come from moving each atom by ±0.02 Å, in r²SCAN in a supercell of 192 atoms. HSE06's and PBEsol's are those, plus the method's own difference from r²SCAN in 72 atoms. Each supercell has one k-point, away from Γ, and a cutoff of 420 eV. The dipoles' long-range part has VASP's Born charges in PBEsol, and the electronic permittivity in r²SCAN from our DFT code. It's multiplied by 1.01 in HSE06 and 0.92 in PBEsol, as fitted to their distant force constants.", "Its third- and fourth-order constants were fitted to the forces in small, randomly shaken supercells, in r²SCAN and in PBEsol. HSE06 has no fit of its own. It takes r²SCAN's, with the third order multiplied by 0.99, the ratio of the two methods' cubic forces in one shaken supercell.", "The conductivity is the lattice's alone, with three-phonon, four-phonon and natural isotope scattering, and is a mean over directions unless one is named. Relaxation times were summed over a mesh of 10,625 wavevectors, except in the three lowest branches, which our own script summed over 6,000 distinct ones that crowd towards Γ. There the three- and four-phonon rates are interpolated, with the three-phonon ones near Γ calculated on meshes two and four times as fine. For longer waves than were calculated, both are taken to fall as the square of the frequency. What the full solution of the Boltzmann equation adds to the relaxation times' result was taken from a mesh of 2,025 wavevectors, and the tunnelling between branches was added."], "known_error": "This method missed our pass mark against measurements at 300 K. For 11 impurities that give few free carriers, r²SCAN's added thermal resistivity is typically off by a factor of 1.6, either way, where the mark was 1.5. The worst three are off by 2.5 to 3, and the conductivity itself typically by 22%. Of 21 pairs of their samples that differ clearly, 15 are in the right order. A twelfth impurity gave no result. It's much worse for dopants that give free carriers. For five in Si, 3C-SiC and GaN, the measured added resistivity is typically four times r²SCAN's, and can be far more, probably because the carriers' own scattering is left out. So these values aren't those of a crystal with that many free carriers. The change in the force constants is cut off beyond the nearest atoms, in every method alike. Against r²SCAN's own forces for a frozen sound wave, on ten dopants, that put the bonds' part of the scattering off by about 10% in the middle of the acoustic band, and by a typical factor of 1.5 (2.7 at worst) at the lowest frequencies tested, either way. Against published calculations of 12 defects, r²SCAN's added resistivity is within 40% for nine. For three shallow dopants it's about two to four times smaller than theirs, which we haven't explained."}, "results": {"r²SCAN": {"mean_conductivity_at_300_K_without_free_carriers_W_per_m_K": {"pure": 339, "1e17 per cm³": 337, "1e18 per cm³": 319, "1e19 per cm³": 240, "1e20 per cm³": 107, "1e21 per cm³": 31.2}, "defects_per_cm3_that_lower_it_by": {"a tenth": 2e+18, "half": 3.3e+19}, "with_1e20_defects_per_cm3": {"fall_at_300_K_percent": 68, "added_thermal_resistivity_at_300_K_m_K_per_kW": 6.4, "conductivity_at_300_K_with_part_of_the_scattering_W_per_m_K": {"the change of mass alone": 287, "the change of the bonds alone": 112}, "other_conductivities_W_per_m_K": {"across c, at 300 K": {"pure": 347, "with_defects": 108}, "along c, at 300 K": {"pure": 324, "with_defects": 105}, "at 200 K": {"pure": 724, "with_defects": 143}, "at 400 K": {"pure": 219, "with_defects": 87.9}, "at 600 K": {"pure": 129, "with_defects": 65.7}, "with boundaries that limit free paths to 20 nm, at 300 K": {"pure": 36.8, "with_defects": 25.3}, "with boundaries that limit free paths to 100 nm, at 300 K": {"pure": 103, "with_defects": 47.0}, "with boundaries that limit free paths to 1000 nm, at 300 K": {"pure": 227, "with_defects": 70.2}}, "below_which_half_of_the_heat_is_carried_by_relaxation_times_at_300_K": {"frequency_THz": {"pure": 5.4}, "free_path_nm": {"pure": 280}}, "mean_scattering_rates_of_phonons_at_300_K_per_ns": {"2 THz": {"by_the_defects": 6.8, "by_their_mass_alone": 0.046, "by_their_bonds_alone": 6.6, "in_the_pure_crystal": 3.2}, "3 THz": {"by_the_defects": 57, "by_their_mass_alone": 0.25, "by_their_bonds_alone": 51, "in_the_pure_crystal": 7.0}, "4 THz": {"by_the_defects": 380, "by_their_mass_alone": 0.88, "by_their_bonds_alone": 260, "in_the_pure_crystal": 13}, "6 THz": {"by_the_defects": 250, "by_their_mass_alone": 6.9, "by_their_bonds_alone": 200, "in_the_pure_crystal": 32}, "8 THz": {"by_the_defects": 160, "by_their_mass_alone": 21, "by_their_bonds_alone": 150, "in_the_pure_crystal": 63}, "12 THz": {"by_the_defects": 140, "by_their_mass_alone": 13, "by_their_bonds_alone": 140, "in_the_pure_crystal": 150}}}, "lowest_resonance": {"frequency_THz": 4.1}, "the_guest's_neighbours": [{"to": "3 Al", "distance_Å": 2.21, "stretching_constant_eV_per_Å2": 11.9}, {"to": "1 Al", "distance_Å": 2.39, "stretching_constant_eV_per_Å2": 4.5}], "N's_neighbours_in_the_pure_crystal": [{"to": "3 Al", "distance_Å": 1.89, "stretching_constant_eV_per_Å2": 9.0}, {"to": "1 Al", "distance_Å": 1.9, "stretching_constant_eV_per_Å2": 8.2}], "principal_stiffnesses_against_moving_that_atom_alone_eV_per_Å2": {"P": [13.2, 19.9, 19.9], "N in the pure crystal": [21.3, 22.4, 22.4]}}, "HSE06": {"mean_conductivity_at_300_K_without_free_carriers_W_per_m_K": {"pure": 334, "1e17 per cm³": 333, "1e18 per cm³": 320, "1e19 per cm³": 251, "1e20 per cm³": 120, "1e21 per cm³": 37.4}, "defects_per_cm3_that_lower_it_by": {"a tenth": 2.7e+18, "half": 4.3e+19}, "with_1e20_defects_per_cm3": {"fall_at_300_K_percent": 64, "added_thermal_resistivity_at_300_K_m_K_per_kW": 5.4, "conductivity_at_300_K_with_part_of_the_scattering_W_per_m_K": {"the change of mass alone": 284, "the change of the bonds alone": 127}, "other_conductivities_W_per_m_K": {"across c, at 300 K": {"pure": 342, "with_defects": 121}, "along c, at 300 K": {"pure": 320, "with_defects": 116}, "at 200 K": {"pure": 712, "with_defects": 166}, "at 400 K": {"pure": 216, "with_defects": 96.2}, "at 600 K": {"pure": 127, "with_defects": 70.5}, "with boundaries that limit free paths to 20 nm, at 300 K": {"pure": 36.8, "with_defects": 25.7}, "with boundaries that limit free paths to 100 nm, at 300 K": {"pure": 102, "with_defects": 48.4}, "with boundaries that limit free paths to 1000 nm, at 300 K": {"pure": 224, "with_defects": 75.7}}, "below_which_half_of_the_heat_is_carried_by_relaxation_times_at_300_K": {"frequency_THz": {"pure": 5.3}, "free_path_nm": {"pure": 280}}, "mean_scattering_rates_of_phonons_at_300_K_per_ns": {"2 THz": {"by_the_defects": 3.2, "by_their_mass_alone": 0.047, "by_their_bonds_alone": 3.0, "in_the_pure_crystal": 3.3}, "3 THz": {"by_the_defects": 23, "by_their_mass_alone": 0.25, "by_their_bonds_alone": 20, "in_the_pure_crystal": 7.1}, "4 THz": {"by_the_defects": 220, "by_their_mass_alone": 0.9, "by_their_bonds_alone": 120, "in_the_pure_crystal": 14}, "6 THz": {"by_the_defects": 240, "by_their_mass_alone": 7.1, "by_their_bonds_alone": 210, "in_the_pure_crystal": 32}, "8 THz": {"by_the_defects": 160, "by_their_mass_alone": 20, "by_their_bonds_alone": 150, "in_the_pure_crystal": 65}, "12 THz": {"by_the_defects": 130, "by_their_mass_alone": 12, "by_their_bonds_alone": 130, "in_the_pure_crystal": 150}}}, "lowest_resonance": {"frequency_THz": 4.1}, "the_guest's_neighbours": [{"to": "3 Al", "distance_Å": 2.19, "stretching_constant_eV_per_Å2": 12.5}, {"to": "1 Al", "distance_Å": 2.39, "stretching_constant_eV_per_Å2": 4.7}], "N's_neighbours_in_the_pure_crystal": [{"to": "3 Al", "distance_Å": 1.89, "stretching_constant_eV_per_Å2": 8.8}, {"to": "1 Al", "distance_Å": 1.9, "stretching_constant_eV_per_Å2": 7.9}], "principal_stiffnesses_against_moving_that_atom_alone_eV_per_Å2": {"P": [12.8, 19.8, 19.8], "N in the pure crystal": [21.2, 22.4, 22.4]}}, "PBEsol": {"no_result": "Relaxed in PBEsol with one k-point, it left r²SCAN's structure, so it was relaxed again with 3 symmetric ones. Relaxed in PBEsol, in the small supercell, its highest filled level lies only 0.09 eV below the lowest empty one of that spin. Its vibrations would then mix those levels, which force constants don't describe."}}, "agreement": "At 300 K, 1e20 of these defects per cm³ lower the mean conductivity by 68% in r²SCAN and 64% in HSE06. So the methods agree closely on the added resistivity, whose largest value is 1.19 times the smallest. Beside that of the N that it replaces, the guest's mean stiffness is 20% lower in r²SCAN and 20% lower in HSE06. In r²SCAN and HSE06 the change of the bonds alone scatters more than that of mass. The lowest resonance is at 4.1 THz in r²SCAN and 4.1 THz in HSE06.", "structure": {"host": {"cell_in_Å": {"r²SCAN": {"a": 3.105, "c": 4.976}, "HSE06": {"a": 3.104, "c": 4.975}, "PBEsol": {"a": 3.113, "c": 4.982}}, "sites_in_r²SCAN": [["Al", "2b", 0.3333, 0.6667, 0.0017], ["N", "2b", 0.3333, 0.6667, 0.3833]], "starting_structure": "a measured one from the Crystallography Open Database"}, "the_guest's_place_in_r²SCAN_as_fractions_of_the_cell": [0.333, 0.667, 0.373], "nearby_atoms_in_r²SCAN_in_Å_from_the_guest_with_x_along_a_and_y_in_the_plane_of_a_and_b": [["P", 0.0, 0.0, 0.0], ["Al", 1.81, -1.04, 0.72], ["Al", 0.0, 2.09, 0.72], ["Al", -1.81, -1.04, 0.72], ["Al", 0.0, 0.0, -2.39], ["Al", 0.0, 0.0, 3.11], ["N", 1.6, -0.92, -2.51], ["N", 0.0, 1.85, -2.5], ["N", -1.6, -0.92, -2.5], ["N", 1.58, -0.91, 2.58], ["N", 0.0, 1.83, 2.58], ["N", -1.58, -0.91, 2.58], ["N", 1.59, 2.76, 0.05], ["N", -1.59, 2.76, 0.04], ["N", 1.6, -2.76, 0.04], ["N", 3.19, -0.01, 0.04], ["N", -3.19, 0.0, 0.04], ["N", -1.6, -2.76, 0.04]]}, "notes": {"on all the methods": ["These values are for this defect alone, spread at random, with no clusters or precipitates. The higher concentrations may be far more than the crystal can dissolve.", "A charged defect comes with free carriers or with other defects that balance its charge, and their own scattering is left out, as is any heat that carriers conduct. For a shallow dopant, the free carriers can scatter more than the dopant does.", "The charge's pull on the ions is included only within the supercell. In 16 tests in r²SCAN, carrying it on to 11 Å by Coulomb's law typically raised the added resistivity by about 10% (from −4 to +21%), so it's probably a little low here, unless other charges screen that pull. The rates at the lowest frequencies typically rose by half, and at most nearly threefold, while some others fell. In 56 more tests it moved the lowest resonance by over 10% in about a tenth, and at most by a factor of two.", "Scattering by the defect's spin, or by its hopping between equivalent distortions, is left out.", "Spin–orbit coupling is left out.", "In r²SCAN, the added resistivity at 1e20 per cm³ changes by 2.1% without the finest mesh of wavevectors, by relaxation times, and by 9.2% if the second neighbours' own force constants come from the strain alone.", "The pure crystal's own force constants and scattering rates were calculated once beforehand, in 203 core-hours, which the runs below leave out.", "VASP prints its BRMIX warning once in a charged cell's first, rough run, since that starts from neutral atoms' density. That one is harmless."], "on HSE06": ["Left free, it lost some of the symmetry of r²SCAN's structure in the small supercell, but gained only 48 meV by that. The single k-point lacks that symmetry too and is the likely cause, so it was relaxed again with the symmetry held, and that is the structure used."]}, "run_times": ["r²SCAN relaxation in VASP, 3 runs (72 to 192 atoms): 905 to 2,779 s each on 32 vCPUs (AMD EPYC).", "r²SCAN relaxation in VASP (72 atoms): 94 s on 16 vCPUs (Intel Xeon).", "r²SCAN force constants in VASP, 5 runs (72 atoms): 426 to 2,579 s each on 16 vCPUs (AMD EPYC, Intel Xeon).", "the change in the force constants, and the supercell's stability, 6 runs: 1 to 2 s each on 4 vCPUs (AMD EPYC, Intel Xeon).", "r²SCAN force constants in VASP, 4 runs (192 atoms): 1,665 to 3,325 s each on 32 vCPUs (AMD EPYC, Intel Xeon).", "the T-matrix, and the Boltzmann equation in phono3py, 2 runs: 187 to 232 s each on 16 vCPUs (AMD EPYC, Intel Xeon).", "the scattering's phase shifts, for any resonances, 2 runs: 65 to 72 s each on 16 vCPUs (Intel Xeon).", "HSE06 relaxation in VASP, 4 runs (72 atoms): 440 to 1,702 s each on 16 vCPUs (AMD EPYC, Intel Xeon).", "HSE06 single point, with the orbitals' phases, in VASP (72 atoms): 316 s on 16 vCPUs (Intel Xeon).", "HSE06 force constants in VASP, 4 runs (72 atoms): 1,471 to 2,334 s each on 16 vCPUs (AMD EPYC, Intel Xeon).", "PBEsol relaxation in VASP, 4 runs (72 atoms): 45 to 840 s each on 16 vCPUs (AMD EPYC).", "PBEsol force constants in VASP (72 atoms): 1,702 s on 16 vCPUs (AMD EPYC).", "PBEsol relaxation in VASP, 3 runs (72 atoms): 651 to 1,122 s each on 32 vCPUs (AMD EPYC)."]}